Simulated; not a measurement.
{"formula": "La5Au4Zn", "space_group": "P4/mmm", "property": "Mössbauer parameters", "of": {"nucleus": "197Au"}, "method": {"name": "r²SCAN", "program": "dft", "known_error": "Those of linear gold(I) were 11 to 38% too small, and those of square-planar gold(III) up to 1.9 mm/s off, most of all where the measured one is near zero."}, "notes": ["Spin–orbit coupling is left out, which can move the gradients at and beside Au. In our tests it moved some heavy elements' by next to nothing, and Bi's in Bi₂Se₃ by over half.", "The line was fitted to shifts from −1.47 to +2.45 mm/s, so one outside that range may be further off."], "caution": "Some of these results are doubtful; see the notes after them.", "values": {"sites": {"Au1": {"isomer_shift_mm_per_s": null, "quadrupole_splitting_mm_per_s": null}, "Au2": {"isomer_shift_mm_per_s": null, "quadrupole_splitting_mm_per_s": -0.38, "Vzz_1e21_V_per_m2": -3.57, "asymmetry": 0, "Vzz_axis": "along c"}}}, "structure": {"cell": {"a": 3.777, "c": 18.749}, "sites": [["La", "1a", 0, 0, 0], ["La", "2g", 0, 0, 0.2006], ["La", "2g", 0, 0, 0.4015], ["Au", "2h", 0.5, 0.5, 0.0998], ["Au", "2h", 0.5, 0.5, 0.3026], ["Zn", "1d", 0.5, 0.5, 0.5]], "relaxed_in": "r²SCAN", "starting_structure": "a calculated one from the Alexandria database"}, "ground_state": {"method": "r²SCAN", "program": "dft", "energy_above_hull_meV_per_atom": 49, "magnetic_order": "none"}, "notes_on_the_results": {"notes": ["The parameters are for atoms at rest. Velocities are for the γ ray of 77.3 keV. The splitting has the sign of eQVzz, for the ground level's tabulated quadrupole moment Q of +547 mb (Stone, IAEA, INDC(NDS)-0833, 2021). A site's number counts its element's sites in the structure's order.", "At Au1 the isomer shift comes out as +6.68 mm/s.", "At Au1 the calculation gives a quadrupole splitting of +0.04 mm/s, from Vzz = +0.36 along c and η = 0 (a coarser mesh of k-points changes it by 0.05 mm/s), with Vzz in 10²¹ V/m². The mesh changes the quadrupole splitting by more than its size, so it isn't given as a value.", "At Au2 the isomer shift comes out as +6.67 mm/s.", "By Löwdin's projections in the DFT code, Au1's d orbitals hold 9.60 electrons, and dxy + dx²−y² − (dxz + dyz)/2 − dz² is 0.00, with z along the axis of Vzz; Au2's d orbitals hold 9.60 electrons, and dxy + dx²−y² − (dxz + dyz)/2 − dz² is 0.00, with z along the axis of Vzz. These counts move charge from anions to cations, so they compare only between sites with like neighbours, and to about 0.03 electron. A positive imbalance makes Vzz more positive, but uneven p orbitals, which aren't counted, often outweigh it.", "The isomer shift is against a source in Pt, from the density at the nucleus by a straight line that is fitted to the measured shifts of 12 sites. It misses those by nearly a fifth of their range, so the shift isn't given as a value."]}, "run_times": {"this_property": ["r²SCAN single point with electric field gradients (10 atoms, 1,452 k-points): 74 s on 4 vCPUs (Intel Xeon).", "r²SCAN single point with electric field gradients on a coarser k-mesh as a check (10 atoms, 864 k-points): 81 s on 4 vCPUs (Intel Xeon).", "r²SCAN single point (10 atoms, 507 k-points): 39 s on 4 vCPUs (AMD EPYC).", "Together these used 13 vCPU-minutes."]}}